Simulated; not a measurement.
{"formula": "HoMoB4", "space_group": "Pbam", "property": "self-trapping of a carrier as a small polaron", "of": {"carrier": "electron"}, "method": {"name": "r²SCAN supercell at one k-point, searched from several distortions in PBEsol, with the carrier's self-interaction avoided by taking its energy from an orbital of the distorted, neutral cell and its forces from a run with a twentieth of it", "program": "VASP 6.6.1, with our DFT code for the permittivities", "known_error": "In 34 cases in oxides and halides, of which only three were free holes, it agreed with measurement on whether a carrier traps itself."}, "notes": ["A starting distortion around a single atom was calculated for Mo and Ho, and for no other element. The 4f shell of Ho is frozen, so the electron can't go into it here. If it does in the real crystal, it is trapped more deeply.", "Only a few of the crystal's bonds and sites were distorted, so a trap elsewhere isn't ruled out.", "The remaining notes are on the crystal's structure and ground state.", "Ho is calculated as trivalent, with its 4f electrons held in the core, so their moment and levels are left out. Its PAW file is pslibrary's, regenerated with an added f projector that was set by agreement with VASP.", "In an intermetallic compound, boride, carbide or silicide of a transition metal, the gap in r²SCAN can be too wide as well as too narrow."], "structure": {"cell": {"a": 6.003, "b": 11.597, "c": 3.609}, "sites": [["Ho", "4g", 0.1274, 0.1494, 0], ["Mo", "4g", 0.129, 0.4168, 0], ["B", "4h", 0.0238, 0.6937, 0.5], ["B", "4h", 0.1142, 0.5476, 0.5], ["B", "4h", 0.1333, 0.9682, 0.5], ["B", "4h", 0.2132, 0.8139, 0.5]], "relaxed_in": "r²SCAN", "starting_structure": "a calculated one from the Materials Project"}, "values": {"trapping_energy_eV": 0.0}, "ground_state": {"method": "r²SCAN", "program": "our DFT code", "energy_above_hull_meV_per_atom": 0, "magnetic_order_without_4f_moments": "none"}, "notes_on_the_results": {"notes": ["The supercell has 96 atoms, and its images lie 9.4 Å apart. In that cell, at one mean-value k-point, away from Γ, VASP relaxed three starting distortions with PBEsol, in which none bound the electron, and then the likeliest of them with r²SCAN. In r²SCAN, at that k-point, the undistorted cell's lowest empty orbital is 48% on Mo, 33% on Ho and 19% on B, counting only what lies within spheres about the atoms, which would miss much of it if it is s-like.", "No self-trapped electron was found. From the likeliest starting structure it spread too far to count as localised in both functionals, even when the forces that it exerts on the atoms were artificially increased. So the trapping energy is given as 0. A large polaron, wider than the cell, isn't ruled out."]}, "run_times": {"this_property": ["Our DFT code, r²SCAN single point (24 atoms, 32 k-points): 18 s on 4 vCPUs (Intel Xeon).", "Our DFT code, r²SCAN DFPT permittivity and Born charges with their ground state (24 atoms, 30 k-points): 70 s on 16 vCPUs (AMD EPYC).", "Our DFT code, r²SCAN DFPT Γ-point phonons with their ground state (24 atoms, 30 k-points): 23 min on 16 vCPUs (Intel Xeon)."]}}